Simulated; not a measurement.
{"formula": "C7H14Cl2N4O2Zn", "space_group": "P-1", "property": "Bader charges", "method": {"name": "r²SCAN+rVV10, with Bader's analysis of the density", "program": "our DFT code", "known_error": "In our tests on over 100 crystals, our DFT code's and VASP's mean charges of an element differed by 0.01 e in the median, and by about 0.3 e at most, in perchlorates, where our DFT code's match a calculation with all the electrons."}, "notes": ["Sites are numbered by element in the order of the structure's list, and are given only where an element's atoms differ by 0.05 e or more.", "A Bader charge is not an oxidation state: in a salt it's usually smaller, and in an alloy it also counts how the atoms share the space.", "Our own script averages the atoms' charges, and gives any maximum of the density on a bond between two like atoms of a non-metal or metalloid to those atoms.", "The remaining notes are on the crystal's structure and ground state.", "In a crystal of molecules, the gap in r²SCAN+rVV10 was typically 35 to 45% narrower than by G₀W₀ in our tests."], "values": {"mean_charges_e": {"Zn": 1.21, "C": 0.69, "O": -0.98, "N": -1.18, "H": 0.15, "Cl": -0.69}, "charges_of_unlike_sites_e": {"C1": 0.35, "C2": 0.51, "C3": 1.87, "C4": -0.03, "C5": 1.28, "C6": 0.5, "C7": 0.33, "O1": -1.12, "O2": -0.83, "N1": -1.36, "N2": -1.32, "N3": -1.29, "N4": -0.76, "H1": 0.08, "H2": 0.45, "H3": 0.48, "H4": 0.07, "H5": 0.03, "H6": 0.49, "H7": 0.01, "H8": 0.06, "H9": 0.05, "H10": 0.02, "H11": 0.11, "H12": 0.05, "H13": 0.09, "H14": 0.05}, "mean_basin_volumes_Å3": {"Zn": 12.5, "C": 7.3, "O": 12.8, "N": 14.3, "H": 5.6, "Cl": 33.3}}, "structure": {"cell": {"a": 7.525, "b": 7.642, "c": 10.451, "alpha": 90.04, "beta": 90.79, "gamma": 90.58}, "sites": [["Zn", "2i", 0.2272, 0.1885, 0.3946], ["C", "2i", 0.1873, 0.3035, 0.8577], ["C", "2i", 0.2291, 0.1811, 0.9684], ["C", "2i", 0.3241, 0.2714, 0.6454], ["C", "2i", 0.3404, 0.7909, 0.7271], ["C", "2i", 0.3655, 0.7268, 0.5941], ["C", "2i", 0.4656, 0.7724, 0.0562], ["C", "2i", 0.4948, 0.6446, 0.1651], ["O", "2i", 0.3909, 0.2299, 0.0311], ["O", "2i", 0.478, 0.3068, 0.5846], ["N", "2i", 0.1888, 0.2101, 0.5807], ["N", "2i", 0.23, 0.6487, 0.5347], ["N", "2i", 0.3368, 0.3111, 0.7703], ["N", "2i", 0.4788, 0.2436, 0.456], ["H", "2i", 0.0661, 0.2617, 0.8083], ["H", "2i", 0.078, 0.1805, 0.6311], ["H", "2i", 0.1167, 0.6257, 0.584], ["H", "2i", 0.1259, 0.1877, 0.0405], ["H", "2i", 0.166, 0.4356, 0.895], ["H", "2i", 0.2352, 0.608, 0.4427], ["H", "2i", 0.2378, 0.0457, 0.9335], ["H", "2i", 0.2549, 0.9056, 0.7236], ["H", "2i", 0.2714, 0.6908, 0.7825], ["H", "2i", 0.3457, 0.7351, 0.0022], ["H", "2i", 0.3855, 0.6517, 0.2313], ["H", "2i", 0.4483, 0.9049, 0.0944], ["H", "2i", 0.4666, 0.8246, 0.7736], ["H", "2i", 0.5009, 0.5107, 0.1283], ["Cl", "2i", 0.1129, 0.4151, 0.2813], ["Cl", "2i", 0.1791, 0.9466, 0.2834]], "relaxed_in": "r²SCAN+rVV10", "starting_structure": "a measured one from the Crystallography Open Database"}, "ground_state": {"method": "r²SCAN+rVV10", "program": "our DFT code", "energy_above_hull_meV_per_atom": 228, "magnetic_order": "none"}, "notes_on_the_results": {"notes": ["The basins leave out 3% of the cell, where the density is under 0.001 electrons per bohr³.", "The remaining notes are on the crystal's structure and ground state.", "Its volume ends 5% smaller than in the measured structure from which it began. The calculation leaves out thermal and zero-point expansion."]}, "run_times": {"this_property": ["Our DFT code, r²SCAN+rVV10 single point with Bader charges (60 atoms, 64 k-points): 51 s on 16 vCPUs (Intel Xeon)."]}}